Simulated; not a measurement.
{"formula": "CsRbLiI3", "space_group": "Cmcm", "property": "band gap", "method": {"name": "HSE06, without phonons or spin–orbit coupling, but for the values that name the coupling", "program": "dft"}, "notes": ["The change that spin–orbit coupling makes to the gap is from HSE06 made self-consistent with it.", "Coordinates of k are in the reciprocal axes of the conventional cell."], "values": {"band_gap_eV": 4.77, "gap_type": "indirect", "valence_top_at": "zone-boundary point k = (0.5, 0.5, 0)", "conduction_bottom_at": "Γ", "least_direct_gap_eV": 4.85, "least_direct_gap_at": "Γ", "band_gap_with_spin_orbit_eV": 4.57, "gap_type_with_spin_orbit": "direct, or nearly so", "least_direct_gap_with_spin_orbit_eV": 4.57}, "structure": {"cell": {"a": 4.593, "b": 25.768, "c": 8.443}, "sites": [["Cs", "4c", 0, 0.1739, 0.25], ["Rb", "4c", 0, 0.9951, 0.25], ["Li", "4c", 0, 0.3522, 0.25], ["I", "4c", 0, 0.7921, 0.25], ["I", "8f", 0, 0.4176, 0.5056]], "relaxed_in": "r²SCAN+rVV10", "starting_structure": "a calculated one, made by putting other elements into a structure from the Materials Project or the Crystallography Open Database and relaxing it with the learned potential PET-OMat"}, "ground_state": {"method": "r²SCAN+rVV10", "program": "dft", "energy_above_hull_meV_per_atom": 6, "band_gap_eV": 4.33, "band_gap_with_spin_orbit_eV": 4.16, "magnetic_order": "none"}, "notes_on_the_results": {"on_the_method": {"known_error": "In our tests on ten ionic halides to which it gave 4 to 6 eV, HSE06 was 1.1 to 2.6 eV narrower than the measured band gap."}}, "run_times": {"this_property": ["HSE06 single point with band energies (12 atoms, 36 k-points, bands at 3 k-points): 30 s on 32 vCPUs (Intel Xeon).", "HSE06 single point with band energies (12 atoms, 10 k-points, bands at 1 k-point): 17 s on 16 vCPUs (Intel Xeon).", "HSE06+SOC single point with band energies (12 atoms, 10 k-points, bands at 1 k-point): 65 s on 32 vCPUs (Intel Xeon).", "Together these used 55 vCPU-minutes."]}}